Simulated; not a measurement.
{"formula": "La2Se3", "space_group": "Pnma", "property": "effective masses", "method": {"name": "r²SCAN+rVV10 without spin–orbit coupling or phonons, as the bare bands' conductivity masses, averaged over each edge's carriers at 300 K", "program": "The DFT code and BoltzTraP2 26.3.1", "known_error": "In our tests against HSE06 with spin–orbit coupling, r²SCAN's mean masses were 8% off for the electrons of 12 semiconductors and 13% off for the holes of nine, which were mostly too light."}, "notes": ["A carrier's mass is the harmonic mean over directions.", "The distance to the next band is the least at one k-point, among the states within 0.1 eV of the edge."], "caution": "The crystal's structure or ground state is in some doubt; see the notes after the results.", "values": {"electron_mass_mₑ": 0.57, "electron_masses_by_direction_mₑ": {"along b": 0.49, "along c": 0.55, "along a": 0.7}, "electron_density_of_states_mass_mₑ": 0.56, "effective_density_of_conduction_states_at_300_K_per_cm3": 1.1e+19, "conduction_bottom_at": "Γ", "distance_to_the_next_conduction_band_eV": 0.57, "hole_mass_mₑ": 0.8, "hole_masses_by_direction_mₑ": {"along c": 0.47, "along a": 0.88, "along b": 2.1}, "hole_density_of_states_mass_mₑ": 0.9, "effective_density_of_valence_states_at_300_K_per_cm3": 2.1e+19, "valence_top_at": "Γ", "distance_to_the_next_valence_band_eV": 0.18}, "structure": {"cell": {"a": 11.632, "b": 4.265, "c": 11.305}, "sites": [["La", "4c", 0.0091, 0.25, 0.1862], ["La", "4c", 0.1917, 0.25, 0.5059], ["Se", "4c", 0.1213, 0.25, 0.9439], ["Se", "4c", 0.2709, 0.25, 0.2016], ["Se", "4c", 0.4526, 0.25, 0.8738]], "relaxed_in": "r²SCAN+rVV10", "starting_structure": "a calculated one from the Alexandria database"}, "ground_state": {"method": "r²SCAN+rVV10", "program": "dft", "energy_above_hull_meV_per_atom": 0, "magnetic_order": "none"}, "notes_on_the_results": {"notes": ["The remaining notes are on the crystal's structure and ground state.", "Learned potentials relaxed some other structures of this formula and put them higher, and DFT didn't calculate them, so one may still be lower.", "At its size, the gap in r²SCAN+rVV10 is typically 20 to 40% too narrow, by our tests, and can be under half the real one."]}, "run_times": {"this_property": ["r²SCAN+rVV10 single point with band energies, 6 runs (20 atoms, 40 k-points): from 17 s (bands at 24 k-points) to 60 s (bands at 320 k-points) on 16 vCPUs (AMD EPYC), summing to 4.4 min.", "BoltzTraP2, band interpolation and Boltzmann transport (20 atoms, 6 bands, 443 irreducible k-points): 7 s on 4 vCPUs (AMD EPYC).", "Together these used 71 vCPU-minutes."]}}